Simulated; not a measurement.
{"formula": "NiSbSe", "space_group": "P2_13", "property": "phonon-limited electrical resistivity", "method": {"name": "Harmonic phonons and their coupling to the electrons by linear response in r²SCAN, without spin–orbit coupling, and then the Boltzmann equation, whose result our own script scales to the converged plasma energy", "program": "dft", "known_error": "In our tests it gave 0.35 to 1.6 times the measured resistivities of 37 compounds, and typically 0.85 times."}, "notes": ["The mesh of phonons stands for a supercell 12 Å wide. The electrons' smearing of 0.4 eV, with which the phonons were calculated, can hide a weak charge-density wave. For the sums over the Fermi surface, the phonons and their coupling were interpolated onto a much denser mesh.", "The wire is a square one along an edge of the cubic cell, whose walls scatter every electron diffusely. Wires in other directions may differ: in our two tests on cubic metals, they gave up to 7% more in NiAl, and about twice as much in ReO₃.", "In our tests on 20 superconductors, λ in r²SCAN was typically 1.5 times the value inferred from experiment."], "caution": "Some of these results are doubtful; see the notes after them.", "structure": {"cell": {"a": 6.101}, "sites": [["Ni", "4a", 0.2578, 0.2578, 0.2578], ["Sb", "4a", 0.6209, 0.6209, 0.6209], ["Se", "4a", 0.8737, 0.8737, 0.8737]], "relaxed_in": "r²SCAN", "starting_structure": "a measured one from the Crystallography Open Database"}, "values": {"resistivity_300K_microohm_cm": 31, "resistivity_rise_300K_percent_per_K": 0.36, "resistivity_77K_microohm_cm": 4.9, "resistivity_of_8nm_wire_along_best_of_three_axes_300K_microohm_cm": 71, "current_weighted_mean_free_path_300K_nm": 9.8, "drude_lifetime_300K_fs": 18, "electronic_thermal_conductivity_by_wiedemann_franz_300K_W_per_m_K": 23, "plasma_energy_eV": 2.9, "root_mean_square_fermi_speed_1e6_m_per_s": 0.34, "states_of_both_spins_at_fermi_level_per_eV_per_atom": 0.55, "electron_phonon_coupling_lambda": 0.27, "transport_electron_phonon_coupling": 0.27, "phonon_energy_below_which_half_of_the_transport_coupling_lies_meV": 16, "phonon_energy_below_which_half_of_the_resistivity_at_77K_lies_meV": 14}, "ground_state": {"method": "r²SCAN", "program": "dft", "energy_above_hull_meV_per_atom": 0, "magnetic_order": "none"}, "notes_on_the_results": {"notes": ["The density of states is averaged over much less than 0.1 eV, and a mean over that range differs from it.", "In μΩ cm, the resistivity is 1207 times the transport coupling, λ_tr, over the square of the plasma energy in eV, times 0.96 for how fully 300 K excites the phonons, and times 0.87 for the rest: the current favours the states that scatter least, and the bands change within kT of the Fermi level. The rise with temperature and the value at 77 K are by Ziman's formula, which at 77 K lay 10 to 80% above the full Boltzmann equation in our tests.", "The mean free path isn't scaled to the converged plasma energy, and its convergence with the mesh for the Fermi surface wasn't checked. With an eighth of the points on the mesh for the Fermi surface, the resistivity comes out 2% lower, and the wire's differs by 1%. The full mesh's density of states is within 3% of the converged one. The phonons' own mesh wasn't refined."]}, "run_times": {"this_property": ["r²SCAN single point, 2 runs (12 atoms): 8 s (54 k-points) and 23 s (432 k-points) on 4 vCPUs (AMD EPYC).", "r²SCAN relaxation (12 atoms, 250 k-points, 2 steps): 9 s on 16 vCPUs (AMD EPYC).", "r²SCAN DFPT electron–phonon coupling with its ground state, Boltzmann resistivity and Eliashberg equations (12 atoms, 6×6×6 k-mesh, 2×2×2 q-mesh, 14×14×14 fine k- and q-mesh): 9.7 min on 60 vCPUs (Intel Xeon).", "Together these used 9.8 vCPU-hours."]}}